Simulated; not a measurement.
{"formula": "Rb", "space_group": "Im-3m", "property": "surface energy and work function", "of": {"face": "(1 0 0)", "termination": "Rb, with Rb at 2.87 Å beneath it as cut"}, "method": {"name": "r²SCAN on a slab", "program": "dft", "known_error": "In our r²SCAN tests, work functions were 0.2 eV too low on average and up to 0.7 (37 faces of 16 crystals), and five elements' mean surface energies within 21% of measurement; compounds' are untested."}, "notes": ["The surface stress is rough: in our test on one face of a metal, it went from 0.8 to 1.9 N/m with the mesh and the thickness.", "The cut breaks 12.1 Rb–Rb (4.97 Å) bonds per nm², for the two new faces together.", "The slab is bare and stoichiometric. A learned potential (PET-OMat) chose its cut and starting positions, from which r²SCAN relaxed it. A reconstruction may have been missed, and no other thickness was tried."], "caution": "Some of these results are doubtful; see the notes after them.", "structure": {"cell": {"a": 5.744}, "sites": [["Rb", "2a", 0, 0, 0]], "relaxed_in": "r²SCAN", "starting_structure": "a measured one from the Crystallography Open Database", "slab": {"atoms": 5, "thickness_A": 14.4, "surface_cell": {"a": 5.74, "b": 5.74, "gamma": 90.0}}}, "values": {"surface_energy_J_per_m2": 0.099, "work_function_eV": 2.03, "tensile_surface_stress_averaged_over_directions_N_per_m": 0.1, "outer_atoms_move_out_from_slab_middle_A": {"Rb": 0.02}}, "measured": ["The measured work function is 2.16 eV, at 300 K, by Fowler's photoelectric method, on a polycrystal (Alchagirov et al., 2006).", "A measured value depends on the face, and on how clean and flat the surface was.", "Measured on Rb (Im-3m): work function 2.18 eV.", "Measured on Rb (Im-3m): work function 2.16 eV.", "Measured on Rb (Im-3m): work function 2.21 eV (polycrystal)."], "ground_state": {"method": "r²SCAN", "program": "dft", "energy_above_hull_meV_per_atom": 0, "magnetic_order": "none"}, "notes_on_the_results": {"notes": ["The surface energy is so low that long-range dispersion forces, which r²SCAN lacks, may add much to it.", "The atoms of so soft a crystal can stay where the learned potential left them, with forces under the limit, so the outer atoms' moves are unsure.", "Another cut of this face, which the learned potential puts about as low or lower, wasn't calculated to the end or failed a check.", "The remaining notes are on the crystal's structure and ground state.", "Its volume ends 7% larger than in the measured structure from which it began, which is beyond the usual error."]}, "run_times": {"this_property": ["The learned potential PET-OMat, first guess at the structure, which DFT may not use (1 atom): 12 s on 4 vCPUs (AMD EPYC).", "The learned potential PET-OMat, screening and relaxations of candidate slabs, 3 runs (at most 112 atoms): from 14 s (1 face) to 27 s (7 faces) on 16 vCPUs (AMD EPYC), summing to 58 s.", "r²SCAN relaxation in a fixed cell, 2 runs (cell with vacuum, 2 steps): 11 s (5 atoms, 49 k-points) and 13 s (4 atoms, 64 k-points) on 4 vCPUs (AMD EPYC).", "r²SCAN relaxation in a fixed cell, 3 runs (cell with vacuum): from 8 s (7 atoms, 40 k-points, 2 steps) to 27 s (10 atoms, 28 k-points, 7 steps) on 16 vCPUs (AMD EPYC), summing to 57 s.", "r²SCAN single point, 7 runs: from 14 s (1 atom, 1,936 k-points) to 34 s (2 atoms, 1,232 k-points) on 4 vCPUs (AMD EPYC), summing to 2.4 min.", "r²SCAN single point, 3 runs (cell with vacuum): from 10 s (7 atoms, 77 k-points) to 34 s (14 atoms, 44 k-points) on 16 vCPUs (AMD EPYC), summing to 59 s.", "Together these used 58 vCPU-minutes.", "These runs were for 5 cuts of its faces together."]}}